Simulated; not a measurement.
{"material": "amorphous Si₇₅Ca₂₅ oxynitride with 18% N", "nominal_atomic_percent": {"Ca": 9.6, "N": 11.09, "O": 50.53, "Si": 28.79}, "how_its_cells_were_made": "The learned potential PET-MAD-S 1.6 cooled 6 melts of about 102 atoms (starting temperature 3900 to 4500 K) at 85 to 99 K/ps, with its pressure corrected to DFT's, to 45% of their starting temperature, and then to 300 K in a few ps. VASP, in r²SCAN+rVV10 without spin, then relaxed each glass's atoms and volume at 0 K. Springs kept the hot anions from pairing. So fast a quench leaves more disorder than a real glass has, and the composition may really crystallise or unmix.", "cell": "Number 5 of 6. One cell's values scatter about the glass's.", "atoms_in_the_cell": {"Ca": 10, "N": 10, "O": 51, "Si": 28}, "structure": {"method": "A learned potential's quench, last relaxed in r²SCAN+rVV10 by our DFT code.", "cubic_cell_side_angstrom": 10.984, "positions_angstrom": {"Ca": [[5.61, 4.62, 3.18], [1.99, 9.86, 1.7], [2.55, 2.54, 9.02], [1.06, 5.24, 0.47], [3.54, 6.83, 4.21], [9.03, 10.31, 2.74], [6.36, 1.0, 10.22], [10.31, 7.89, 0.22], [7.76, 7.23, 7.98], [3.49, 6.27, 8.08]], "N": [[0.08, 4.18, 7.28], [5.3, 2.33, 3.16], [6.07, 5.73, 8.94], [7.66, 2.23, 0.96], [4.55, 1.43, 8.15], [4.73, 0.54, 0.89], [2.25, 8.16, 9.11], [4.91, 9.6, 4.78], [2.27, 9.09, 4.07], [5.46, 4.45, 0.52]], "O": [[10.27, 6.09, 1.63], [5.75, 1.35, 5.72], [0.51, 10.11, 10.14], [3.73, 9.06, 0.38], [9.28, 10.84, 6.78], [0.52, 1.8, 9.72], [7.57, 2.63, 4.58], [2.58, 10.84, 8.62], [8.5, 4.99, 8.13], [0.11, 10.56, 4.94], [4.85, 9.76, 7.53], [1.82, 3.51, 5.3], [6.9, 0.21, 3.64], [8.45, 6.69, 5.21], [6.3, 9.66, 10.74], [10.16, 3.48, 1.12], [4.06, 7.52, 6.33], [8.92, 4.34, 3.23], [9.2, 0.34, 9.39], [10.72, 8.08, 4.96], [4.3, 4.7, 4.94], [4.02, 6.64, 10.39], [8.39, 8.85, 1.24], [2.83, 4.2, 10.57], [10.07, 0.75, 0.76], [9.15, 2.34, 7.65], [0.03, 9.34, 2.63], [0.56, 9.71, 7.49], [6.43, 3.41, 7.3], [10.08, 2.86, 5.22], [7.07, 0.88, 7.95], [6.39, 7.14, 0.34], [3.09, 0.04, 6.03], [10.1, 6.69, 7.17], [3.44, 5.22, 2.08], [6.6, 8.13, 6.26], [9.46, 1.74, 2.95], [5.53, 9.27, 2.24], [3.42, 4.0, 7.47], [0.45, 1.36, 6.87], [1.7, 7.54, 0.7], [7.48, 8.83, 3.97], [5.98, 6.67, 4.04], [2.14, 5.75, 6.08], [7.99, 4.94, 0.84], [3.3, 2.63, 1.5], [7.15, 3.33, 9.73], [10.8, 5.5, 4.89], [8.36, 8.14, 9.79], [10.68, 5.75, 9.63], [3.34, 0.38, 3.22]], "Si": [[4.24, 1.48, 2.21], [3.73, 4.12, 0.93], [7.4, 8.42, 0.06], [9.03, 2.92, 4.01], [10.91, 10.83, 6.51], [3.8, 0.06, 7.54], [0.61, 9.2, 4.14], [5.88, 1.87, 7.25], [8.67, 0.82, 7.93], [6.98, 4.38, 8.49], [2.89, 7.83, 10.62], [6.15, 9.74, 3.64], [5.54, 5.99, 10.53], [9.35, 4.83, 1.72], [0.87, 4.74, 5.84], [10.03, 6.77, 5.53], [5.05, 9.91, 0.82], [5.04, 8.75, 6.28], [6.31, 1.66, 4.23], [10.13, 5.34, 8.2], [9.28, 2.09, 1.32], [7.05, 3.68, 0.37], [10.46, 2.67, 6.79], [7.1, 7.47, 4.79], [3.33, 10.33, 4.54], [3.18, 4.28, 5.94], [10.64, 0.59, 10.19], [1.51, 9.61, 8.83]]}}, "density": {"method": "The volume that VASP's r²SCAN+rVV10 gave after the learned potential's quench.", "known_error": "It was 4% from the measured density (root mean square) in 45 oxide glasses and dense films.", "g_per_cm3": 2.69}, "thermal_conductivity": {"method": "Calculated by the harmonic theory of Allen and Feldman, in r²SCAN+rVV10 without spin, by our plane-wave PAW DFT code. That relaxed the cell's atoms again at its volume, to 0.003 eV/Å, and found its force constants by perturbation theory, at 500 eV and Γ. They were interpolated to 4×4×4 wavevectors, with the long-ranged forces of the Born charges. A mode's diffusivity sums its couplings to the others by the heat flux, and we gave that sum's delta function a Gaussian's standard deviation of 1.4 meV, which is four spacings of the lower half of the modes. The modes have Bose–Einstein statistics, and the structure is frozen at every temperature. Anharmonicity, the long free paths of sound waves, any electrons' heat and a film's interfaces are left out.", "known_error": "It usually reads low, and it failed its check on films. For about 55 bulk oxide glasses at room temperature, it gave a median 0.8 of the measured value, and 0.65 to 1.1 for eight in ten. About a quarter of those were measured as diffusivities, which we multiplied by our own heat capacities. For 19 oxide and nitride films the median was 0.8 too, but that range was 0.5 to 1.6, and it predicted the changes between one laboratory's films no better than assuming none. In–Zn and In–Ga–Zn oxides read 0.45 to 0.75, and no oxide of Hf or Zr could be checked. Other temperatures are nearly unchecked, and the cold values can be much lower still, as Si₃N₄'s was at 100 K.", "cautions": ["Some of these results are doubtful; see the notes after them."], "at_300_k_w_per_m_k": 0.86, "along_x_y_and_z_at_300_k_w_per_m_k": [0.941, 0.8, 0.839], "by_temperature_w_per_m_k": {"100 K": 0.433, "150 K": 0.601, "200 K": 0.717, "250 K": 0.799, "300 K": 0.86, "400 K": 0.943, "500 K": 0.994, "600 K": 1.03}, "notes_on_the_results": {"cautions": ["In this cell, some interpolated modes away from Γ are imaginary, and are left out."]}}, "dielectric_response": {"method": "Perturbation theory in r²SCAN+rVV10 by our DFT code, on a shifted 2×2×2 mesh, with the ions' part from the harmonic modes at Γ. One soft mode can dominate that part in a cell.", "known_error": "These weren't themselves checked against measurements. In 356 oxide cells both constants were a median 2% above those of a method in VASP, whose static constant erred by about 25% against measured oxides. That one was 1.6 to 1.8 times too high for five of nine films with much La or Zr, and only 0.4 to 0.6 of the four highest measured constants, those of Nb₂O₅, SrTa₂O₆, LaLuO₃ and a bismuth borate.", "electronic_dielectric_constant": 2.71, "static_dielectric_constant": 8.0, "mean_born_charges_e": {"Ca": 2.38, "N": -2.07, "O": -1.77, "Si": 3.11}}, "run_times": ["r²SCAN+rVV10 relaxation, perturbation theory with a field and Allen–Feldman sums in our DFT code (99 atoms): 418 s on 16 vCPUs (AMD EPYC)."]}